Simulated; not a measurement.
{"formula": "Hg2IrF8", "space_group": "C2/m", "property": "relaxed structure and formation energy", "method": {"name": "r²SCAN", "program": "Our DFT code, and our DFT code for spin–orbit coupling, in r²SCAN's locally collinear form", "known_error": "On oxides and halides in our tests, it missed measured formation enthalpies by 0.07 eV per atom and volumes by 1% on average. Its competing phases and elements may have used any of our builds. Put on one zero, their energies agreed within 0.13 meV per atom in nine of ten, but about one magnetic run in fifty ended in another state."}, "notes": ["A learned potential took the relaxation's first steps, and DFT finished it. No distortion of lower symmetry was looked for, except any that an order of spins or orbitals brings, so the crystal may be unstable against one.", "The values with spin–orbit coupling rest on a further run, with no atom moved and the spins started along c. All the others leave it out. In our tests on six compounds, our DFT code and VASP differed by 0.01 eV per atom on average in the coupling's effect on the formation energy.", "The hull is built from a list of measured and predicted phases of these elements, in the same method. Most of those were relaxed by a learned potential and then loosely by DFT, which in a few left the potential's cell as it was.", "In our tests the cohesive energies of 22 transition metals missed by 0.4 eV per atom on average, and a compound carries its elements' errors in proportion.", "A label such as F1 counts that element's sites, in the structure's order.", "The formation energy is relative to solid Hg, fcc Ir and F₂ molecules.", "Our list of phases has no other structure of this formula, so none was compared.", "The magnetic orders were compared without spin–orbit coupling, which is strong on Ir, and can change which is lowest.", "r²SCAN can choose the wrong magnetic order, or give one to a crystal that really has none."], "caution": "Some of these results are doubtful; see the notes after them.", "values": {"formation_energy_eV_per_atom": -1.636, "energy_above_hull_meV_per_atom": 2, "cohesive_energy_eV_per_atom": 3.01, "band_gap_eV": 0.36, "gap_is_direct": false, "least_direct_gap_eV": 0.44, "density_g_per_cm3": 7.96, "volume_Å3_per_atom": 14.13, "magnetic_order": "ferromagnetic", "kind_of_order_is_decided_in_this_method": false, "net_moment_μB_per_formula_unit": 1.0, "formation_energy_with_spin_orbit_eV_per_atom": -1.651, "band_gap_with_spin_orbit_eV": 0.71, "dimensions_of_bonding": 3, "is_polar": false, "nearest_neighbours_Å": {"Ir–F": 1.91, "Hg–F": 2.23}, "neighbours": {"Hg": "8 F at 2.23 to 2.50 Å [distorted HgF₈ triangular dodecahedron]", "Ir": "6 F (2 at 1.91 and 4 at 1.95 Å) [IrF₆ octahedron, angles 83 to 97°]", "F1": "1 Ir at 1.91 Å and 1 Hg at 2.34 Å (Ir–F–Hg 156°)", "F2": "3 Hg (1 at 2.23, 1 at 2.37 and 1 at 2.41 Å)", "F3": "1 Ir at 1.95 Å and 2 Hg at 2.47 and 2.50 Å"}, "shortest_distances_of_other_pairs_Å": {"Hg–Ir": 3.61, "Hg–Hg": 3.64}, "lowest_mixture_of_other_formulas": [{"formula": "HgIrF6", "space_group": "R-3", "share_of_atoms": 0.727, "formation_energy_eV_per_atom": -1.646, "structure_is_by_analogy": true}, {"formula": "HgF2", "space_group": "Fm-3m", "share_of_atoms": 0.273, "formation_energy_eV_per_atom": -1.614, "structure_is_from": "the Materials Project"}], "energy_above_that_mixture_meV_per_atom": 2}, "structure": {"cell": {"a": 9.57, "b": 7.445, "c": 4.633, "beta": 109.65}, "sites": [["Hg", "4i", 0.3431, 0, 0.6385], ["Ir", "2a", 0, 0, 0], ["F", "4i", 0.121, 0, 0.7455], ["F", "4i", 0.41, 0, 0.1897], ["F", "8j", 0.1398, 0.1737, 0.2583]], "relaxed_in": "r²SCAN", "before_relaxation": {"source": "a calculated one from the Alexandria database", "space_group": "C2/m", "cell": {"a": 9.735, "b": 7.694, "c": 4.741, "beta": 110.36}, "sites": [["Hg", "4i", 0.3423, 0, 0.6388], ["Ir", "2a", 0, 0, 0], ["F", "4i", 0.1187, 0, 0.7477], ["F", "4i", 0.4124, 0, 0.1887], ["F", "8j", 0.1392, 0.1695, 0.2617]]}}, "notes_on_the_results": {"notes": ["The lowest orders that were compared lie within 1 meV per magnetic atom of each other, so in this method the crystal would order only below about 10 K, if at all, unless other pairs of spins couple more strongly.", "Through its 8 F, Hg shares edges with 4 Hg and 1 Ir, and corners with 2 Hg and 3 Ir. Through its 6 F, Ir shares edges with 2 Hg, and corners with 6 Hg.", "The magnetic order is undecided, since the lowest states are too close to rank with confidence.", "The band gap is indirect, from the zone-boundary point k = (1, 0, 0) to the zone-boundary point k = (0, 0, 0.5). Both edges of the gap belong to the minority spin. The least direct gap within one spin lies at the zone-boundary point k = (1, 0, 0). Here k is in the reciprocal axes of the conventional cell.", "Without a U, the gap in r²SCAN of a compound with moments on an open d shell can be several times too narrow.", "Spin–orbit coupling takes its largest spin moment from 0.50 to 0.07 μB.", "The two runs' gaps are 0.73 eV with the coupling and 0.38 eV without it, and the gap that is given adds that change to the ground state's own. The spins' common axis was held where it started, and another may be lower in energy.", "With spin–orbit coupling, Ir's spin density can point many ways within each atom, and r²SCAN has no unique form for that. The run with it takes the locally collinear form, which follows the spin's direction at each point. The gap and Ir's spin can depend strongly on that choice, and on the code. The projected form, which is our DFT code's default and takes only the spin along one axis, tends to give narrower gaps, and the multicollinear form wider ones. None is known to be the most accurate. We haven't tested this form's energies or densities of states against another code."]}, "run_times": {"relaxation_and_ground_state": ["The learned potential PET-MAD, first guess at the structure, which DFT may not use (11 atoms): 8 s on 4 vCPUs (AMD EPYC).", "Our DFT code, r²SCAN single point, 6 runs (11 atoms): from 10 s (60 k-points, spin-polarised) to 16 s (144 k-points, spin-polarised, light settings) on 4 vCPUs (Intel Xeon), summing to 75 s.", "Our DFT code, r²SCAN single point, 6 runs (spin-polarised): from 7 s (22 atoms, 72 k-points, light settings) to 24 s (22 atoms, 60 k-points, light settings) on 16 vCPUs, summing to 65 s.", "Our DFT code, r²SCAN relaxation, 3 runs (spin-polarised): from 13 s (11 atoms, 256 k-points, 2 steps) to 21 s (11 atoms, 147 k-points, 8 steps) on 16 vCPUs, summing to 53 s.", "Our DFT code, r²SCAN single point with band energies, 2 runs (11 atoms, 256 k-points, spin-polarised): 13 s (bands at 10 k-points) and 20 s (bands at 222 k-points) on 16 vCPUs (Intel Xeon).", "Our DFT code, r²SCAN single point with band energies (11 atoms, 80 k-points, bands at 15 k-points, spin-polarised): 32 s on 4 vCPUs (Intel Xeon).", "Our DFT code, r²SCAN+SOC single point with band energies (11 atoms, 80 k-points, bands at 15 k-points, with a search for the band edges over many further k-points): 1.8 min on 4 vCPUs (Intel Xeon).", "Together these used 55 vCPU-minutes."]}}